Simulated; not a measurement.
{"formula": "LaCuSe2", "space_group": "P2_1/c", "property": "point defect", "of": {"defect": "Br on Se's site", "site": ["Se", "4e", 0.4088, 0.1144, 0.7229]}, "method": {"name": "r²SCAN supercell at one k-point, searched from several starting structures in PBEsol, corrected for its size, and set against HSE06's band edges", "program": "VASP 6.6.1, with our DFT code for the band edges and the permittivity, and pydefect 0.10.1 for the correction"}, "notes": ["Br₂ is taken as no richer than at 1000 K and 1 bar, and all else is at 0 K.", "Only the nearest neighbours are listed, so longer bonds may be left out.", "The remaining notes are on the crystal's structure and ground state.", "r²SCAN puts Cu's and Ag's filled d levels too high, so such a compound's gap is typically 0.6 to 1.1 eV too narrow, and can close."], "caution": "Some of these results are doubtful; see the notes after them.", "values": {"host_band_gap_eV": 1.72, "stable_charges": [1, 0], "further_charges_may_be_stable": true, "transition_levels": [{"charges": "+1/0", "above_valence_band_eV": 1.71, "below_conduction_band_eV": 0.02, "kind": "shallow donor"}], "formation_energy_with_fermi_level_at_valence_band_top_eV": {"+1": 0.03, "0": 1.74, "-1": 3.69}, "formation_energy_with_fermi_level_in_mid_gap_eV": 0.89, "growth_for_these_energies": {"favours_the_defect": "most", "chemical_potentials_from_elements_at_0_K_eV": {"Br": -1.42, "Se": -0.61}, "in_equilibrium_with": ["elemental Cu", "solid La₂Se₃ (structure by analogy)", "solid LaBr₃ from the Materials Project"]}}, "structure": {"cell": {"a": 6.853, "b": 7.596, "c": 7.24, "beta": 97.26}, "sites": [["La", "4e", 0.191, 0.0503, 0.2999], ["Cu", "4e", 0.4314, 0.6571, 0.452], ["Se", "4e", 0.0901, 0.7249, 0.4985], ["Se", "4e", 0.4088, 0.1144, 0.7229]], "relaxed_in": "r²SCAN", "starting_structure": "a measured one from the Crystallography Open Database"}, "ground_state": {"method": "r²SCAN", "program": "our DFT code", "energy_above_hull_meV_per_atom": 0, "magnetic_order": "none"}, "notes_on_the_results": {"notes": ["Charges from +1 to −1 were calculated, in a supercell of 48 atoms whose images lie 10.2 Å apart. There, at one mean-value k-point, away from Γ, VASP relaxed 13 defect structures with PBEsol, and then, with r²SCAN, the best at each charge that the defect held. A relaxation stops, often at its first step in the second functional, once it is predicted to gain under 4 meV more in the first or 8 meV in the second, and that gain is counted. One that runs out of steps may have up to 50 meV left. The size correction (after Kumagai and Oba) uses a static permittivity of 17 to 21 by axis. Of two sites it is on the one that is lowest at a charge of +1, by 0.04 eV in PBEsol. Its other charges were started only there, and on another site its levels may differ.", "Aligned by the mean electrostatic potential, HSE06's valence-band top lies 0.42 eV below r²SCAN's, and its conduction-band bottom 0.09 eV above r²SCAN's, whose gap is 1.21 eV with the supercell's settings. Unless it is said below, a deep level stays put while those edges move, so its depth changes by that edge's shift.", "The level (+1/0) is shallow: no deeper state of its electron was found by a search that began in PBEsol, and a hydrogen-like model with a calculated band mass of 0.43 free-electron masses binds it by roughly 0.016 eV. No negative state was found to be stable in the gap (though the crossing (+1/−1) lies only 0.11 eV inside the conduction band).", "At a charge of +1, it has 1 Cu at 2.58 Å and 3 La at 3.09 to 3.27 Å, where Se had 3 Cu at 2.48 to 2.64 Å and 3 La at 3.04 to 3.27 Å (of which 2 Cu are now 3.38 to 4.06 Å away), and one Cu atom has moved 1.5 Å away from the defect's site.", "At a charge of −1 it or the atoms near it can rearrange, but the best such structure that was found misses being stable by 0.24 eV where it comes nearest: it has 1 Cu at 2.50 Å and 3 La at 3.04 to 3.09 Å, where Se had 3 Cu at 2.48 to 2.64 Å and 3 La at 3.04 to 3.27 Å (of which 2 Cu are now 3.14 Å away), and lies 0.5 Å off the site.", "Much of the conduction-band bottom lies on La, whose 4f levels r²SCAN misplaces, so the defect's levels are less sure than usual. At a charge of −1 the extra electrons spread widely from each of the search's usual starting structures that settled in PBEsol, whose conduction band lies too low. So four distorted starting structures were relaxed again at a k-point where that band lies 0.21 eV higher. None gave a settled structure with those electrons localised in the gap. A DX centre isn't ruled out."], "on_the_method": {"known_error": "Twenty donors' levels were 0.15 eV from measured ones on average, but the seven deeper than 0.1 eV were 0.4 off and the worst 1.4; formation energies were 0.5 eV off for Schottky and Frenkel pairs, nearly all in halides, and a like calculation of neutral oxygen vacancies was 0.8 eV off."}}, "run_times": {"this_property": ["Our DFT code, r²SCAN single point (16 atoms, 36 k-points): 19 s on 4 vCPUs (AMD EPYC).", "Our DFT code, HSE06 single point with band energies (16 atoms, 40 k-points, bands at 1 k-point): 4.7 min on 16 vCPUs (AMD EPYC).", "Our DFT code, r²SCAN single point with band energies (16 atoms, 60 k-points, bands at 4 k-points): 26 s on 4 vCPUs (AMD EPYC).", "Our DFT code, r²SCAN DFPT Γ-point phonons, permittivity and Born charges with their ground state (16 atoms, 60 k-points, further k-points of its own for the field's response): 4.2 min on 16 vCPUs (AMD EPYC).", "pydefect, finite-size charge corrections, 12 runs: 2 to 3 s each on 4 vCPUs, summing to 26 s.", "Its runs, timed or not, include those on the perfect crystal, and any on an element, but not those behind its hull of competing phases."]}}